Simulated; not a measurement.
{"formula": "Ba(BF4)2", "space_group": "C2/m", "property": "point defect", "of": {"defect": "interstitial Ba"}, "method": {"name": "r²SCAN supercell at one k-point, searched from several starting structures in PBEsol, corrected for its size, and set against HSE06's band edges", "program": "VASP 6.6.1, with our DFT code for the band edges and the permittivity, and pydefect 0.10.1 for the correction", "known_error": "This sort of defect wasn't checked systematically, but donors' levels deeper than 0.1 eV were 0.4 eV from measured ones on average, and anion vacancies' 0.6 eV; formation energies were 0.5 eV off for Schottky and Frenkel pairs, nearly all in halides, and a like calculation of neutral oxygen vacancies was 0.8 eV off."}, "notes": ["Charges from +2 to 0 were calculated, in a supercell of 55 atoms whose images lie 9.5 Å apart. There, at one mean-value k-point, away from Γ, VASP relaxed four defect structures with PBEsol, and then, with r²SCAN, the best at each charge that the defect held. A relaxation stops, often at its first step in the second functional, once it is predicted to gain under 4 meV more in the first or 8 meV in the second, and that gain is counted. One that runs out of steps may have up to 50 meV left. The size correction (after Kumagai and Oba) uses a static permittivity of 5.1 to 7.6 by axis.", "Only its likeliest places were calculated, so a lower one may have been missed.", "The remaining notes are on the crystal's structure and ground state.", "The gap of a halide in r²SCAN is typically 25 to 35% too narrow, by our tests."], "caution": "Some of these results are doubtful; see the notes after them.", "structure": {"cell": {"a": 12.531, "b": 5.024, "c": 4.746, "beta": 111.95}, "sites": [["Ba", "2a", 0, 0, 0], ["B", "4i", 0.3481, 0, 0.2873], ["F", "4i", 0.2293, 0, 0.1421], ["F", "4i", 0.4004, 0, 0.0686], ["F", "8j", 0.1153, 0.2711, 0.5345]], "relaxed_in": "r²SCAN", "starting_structure": "a measured one from the Crystallography Open Database"}, "values": {"stable_charges": null, "transition_levels": null, "formation_energy_with_fermi_level_at_valence_band_top_eV": null, "formation_energy_with_fermi_level_in_mid_gap_eV": null}, "ground_state": {"method": "r²SCAN", "program": "our DFT code", "energy_above_hull_meV_per_atom": 0, "magnetic_order": "none"}, "notes_on_the_results": {"notes": ["The band edges are HSE06's, by our DFT code, 10.6 eV apart. Aligned by the mean electrostatic potential, HSE06's valence-band top lies 1.16 eV below r²SCAN's, and its conduction-band bottom 0.30 eV above r²SCAN's, whose gap is 9.16 eV with the supercell's settings. Unless it is said below, a deep level stays put while those edges move, so its depth changes by that edge's shift.", "The defect's levels aren't settled, since at a charge of +2 and 0 the whole cell rearranged. Started from the same rearrangement, the perfect supercell gains nothing that matters in PBEsol, so the rearrangement is the defect's own, and reaches too far for this cell.", "These further numbers aren't settled. States at a charge of +2 and 0 aren't counted, since the whole cell rearranged. If they are counted, then by r²SCAN's own states, at +2 and 0, (+2/0) lies 1.59 eV below the conduction-band bottom. The formation energy in mid-gap is then 1.52 eV, under the conditions of growth that favour the defect most."]}, "run_times": {"this_property": ["Our DFT code, r²SCAN single point (11 atoms, 64 k-points): 7 s on 4 vCPUs (AMD EPYC).", "Our DFT code, HSE06 single point with band energies (11 atoms, 32 k-points, bands at 1 k-point): 20 s on 16 vCPUs (AMD EPYC).", "Our DFT code, r²SCAN single point with band energies (11 atoms, 147 k-points, bands at 4 k-points): 12 s on 4 vCPUs (AMD EPYC).", "Our DFT code, r²SCAN DFPT Γ-point phonons, permittivity and Born charges with their ground state (11 atoms, 64 k-points, further k-points of its own for the field's response): 14 s on 16 vCPUs (AMD EPYC).", "pydefect, finite-size charge corrections, 3 runs: 2 s each on 4 vCPUs (Intel Xeon), summing to 6 s.", "Its runs, timed or not, include those on the perfect crystal, and any on an element, but not those behind its hull of competing phases."]}}